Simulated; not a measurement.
{"formula": "C11H9AuCl3N", "space_group": "P-1", "property": "refractive index and optical absorption", "method": {"name": "r²SCAN+rVV10 by independent particles, moved to HSE06's gap, without excitons, local fields, phonons or spin–orbit coupling", "program": "dft", "known_error": "In our tests on three crystals of molecules or rare-gas atoms the refractive index was 6 to 9% too high, partly because their relaxed cells are denser than the measured ones."}, "notes": ["Local fields, which are strong in a molecule or a molecular ion, would lower the index most along its bonds, and can halve the birefringence. If p, d or f levels of Au form a band edge, spin–orbit coupling mixes them, which can brighten a weak or forbidden transition, though not one that parity forbids, and can shrink the spread between polarisations.", "The onsets rest on HSE06's gap, which is too narrow in such crystals, and leave out excitons, which lower a real edge and so take back much of that error, or reverse it. In our two tests, that gap lay 0.3 and 0.4 eV above the measured edge of absorption.", "Coordinates of k are in the reciprocal axes of the conventional cell."], "caution": "The crystal's structure or ground state is in some doubt; see the notes after the results.", "structure": {"cell": {"a": 7.923, "b": 9.186, "c": 9.906, "alpha": 65.62, "beta": 82.87, "gamma": 68.61}, "sites": [["N", "2i", 0.0448, 0.3247, 0.2856], ["H", "2i", -0.0006, 0.7123, 0.2578], ["H", "2i", 0.1892, 0.5223, 0.9665], ["H", "2i", 0.2736, 0.1075, 0.3489], ["H", "2i", 0.3209, 0.5578, 0.3494], ["H", "2i", 0.2968, 0.2816, 0.6588], ["H", "2i", 0.2979, 0.8662, 0.015], ["H", "2i", 0.399, 0.9009, 0.2227], ["H", "2i", 0.464, 0.2498, 0.3888], ["H", "2i", 0.4967, 0.3471, 0.0772], ["Au", "2i", 0.101, 0.8228, 0.7051], ["C", "2i", 0.0363, 0.5075, 0.7424], ["C", "2i", 0.0638, 0.5777, 0.2815], ["C", "2i", 0.22, 0.2413, 0.3292], ["C", "2i", 0.2232, 0.4155, 0.8029], ["C", "2i", 0.2435, 0.4919, 0.3303], ["C", "2i", 0.2812, 0.4346, 0.9206], ["C", "2i", 0.3238, 0.3217, 0.3521], ["C", "2i", 0.3406, 0.2952, 0.7509], ["C", "2i", 0.4312, 0.7868, 0.0667], ["C", "2i", 0.4535, 0.334, 0.9845], ["C", "2i", 0.4884, 0.8059, 0.1836], ["Cl", "2i", 0.0403, 0.1385, 0.0898], ["Cl", "2i", 0.232, 0.7878, 0.4941], ["Cl", "2i", 0.2617, 0.9903, 0.6904]], "relaxed_in": "r²SCAN+rVV10", "starting_structure": "a measured one from the Crystallography Open Database"}, "values": {"refractive_index_at_long_wavelengths": 1.92, "electronic_permittivity": 3.69, "refractive_index_at_589_nm": 2.01, "refractive_index_at_589_nm_by_polarisation": {"at 57° from b": 1.84, "nearly perpendicular to the bc plane": 2.08, "at 33° from c": 2.11}, "birefringence_at_long_wavelengths": 0.227, "birefringence_at_589_nm": 0.265, "abbe_number": null, "onset_of_direct_absorption_at_1_per_μm_eV": 2.62, "onset_above_band_gap_eV": 0.0, "onset_of_direct_absorption_at_10_per_μm_eV": 4.13, "direct_absorption_at_589_nm_per_μm": 0, "efficiency_of_an_ideal_solar_cell_0.5_μm_thick_by_direct_absorption_percent": 8.6}, "ground_state": {"method": "r²SCAN+rVV10", "program": "dft", "energy_above_hull_meV_per_atom": 211, "magnetic_order": "none"}, "notes_on_the_results": {"notes": ["Every transition is moved up by 0.75 eV, which makes the least direct gap 2.62 eV, as in HSE06. That is also its band gap.", "The transition across r²SCAN+rVV10's least direct gap, at the zone-boundary point k = (0, 0.5, 0.5), is weak: its Kane energy 2|p|²/m is 0.06 eV, as a mean over polarisations. The first transition at that point whose mean Kane energy is 1 eV or more lies 1.58 eV higher.", "Some polarisation reaches 1 per μm at 2.62 eV, and at 4.10 eV all of them do, a spread of 1.48 eV. The first polarisation lies at 49° from c and the last at 57° from c, 87° apart. In between, the strongest absorption falls back to 0.16 per μm, at 3.25 eV.", "Up to 10 eV, the mean ε₂, smoothed by 0.1 eV, has 5 peaks, of which the lowest in energy and the most prominent are 0.78 at 3.1 eV, 3.9 at 4.4 eV, 3.9 at 5.0 eV and 5.7 at 5.6 eV.", "The mean index rises by 0.1147 from 656 to 486 nm, for an Abbe number of 8.8, which doesn't count, since the crystal absorbs at or near those wavelengths.", "Sunlight (AM1.5G) offers 4.8 mA/cm² above the band gap of 2.62 eV, of which a film 500 nm thick on a mirror, with no reflection at its front, absorbs 4.0. With only the radiative loss of a perfect absorber with that gap, a film's efficiency would be 8.6%.", "The remaining notes are on the crystal's structure and ground state.", "Its volume ends 6% smaller than in the measured structure from which it began. The calculation leaves out thermal and zero-point expansion.", "In our tests on crystals of molecules, so narrow a gap in r²SCAN+rVV10 was typically 25 to 40% narrower than HSE06's."]}, "run_times": {"this_property": ["HSE06 single point with band energies (50 atoms, 18 k-points, bands at 7 k-points): 25 s on 32 vCPUs (AMD EPYC).", "r²SCAN+rVV10 single point with independent-particle optics (50 atoms, 36 k-points, 235 bands, k·p interpolation between the k-points): 67 s on 16 vCPUs (Intel Xeon).", "r²SCAN+rVV10 single point with independent-particle optics (50 atoms, 36 k-points, 1 k-point for the optics, 68 empty bands): 34 s on 16 vCPUs (Intel Xeon).", "Together these used 40 vCPU-minutes."]}}